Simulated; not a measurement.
{"formula": "ScAlN2", "space_group": "Pmc2_1", "property": "point defect", "of": {"defect": "Al on N's site", "site": ["N", "2a", 0, 0.1831, 0.5643]}, "method": {"name": "HSE06 supercell at one k-point, with the atoms held where r²SCAN left them after a search in PBEsol, and corrected for its size", "program": "VASP 6.6.1, with our DFT code for the band gap and the permittivities, and pydefect 0.10.1 for the correction", "known_error": "This sort of defect wasn't checked systematically, but donors' levels deeper than 0.1 eV were 0.3 eV from measured ones on average, and anion vacancies' 0.5 eV."}, "notes": ["The remaining notes are on the crystal's structure and ground state.", "The gap in r²SCAN is typically 20 to 30% too narrow, by our tests."], "caution": "Some of these results are doubtful; see the notes after them.", "structure": {"cell": {"a": 3.323, "b": 5.904, "c": 4.952}, "sites": [["Sc", "2a", 0, 0.1755, 0], ["Al", "2b", 0.5, 0.3403, 0.4814], ["N", "2a", 0, 0.1831, 0.5643], ["N", "2b", 0.5, 0.3594, 0.1015]], "relaxed_in": "r²SCAN", "starting_structure": "an ordered model of a disordered alloy, made by putting other elements into a structure from the Materials Project or the Crystallography Open Database and relaxing it with the learned potential PET-OMat"}, "values": {"host_band_gap_eV": 4.22, "stable_charges": [4, 3, 2, 0, -1, -2], "further_charges_may_be_stable": true, "transition_levels": [{"charges": "+4/+3", "above_valence_band_eV": 1.68, "below_conduction_band_eV": 2.54}, {"charges": "+3/+2", "above_valence_band_eV": 2.36, "below_conduction_band_eV": 1.87}, {"charges": "+2/0", "above_valence_band_eV": 2.96, "below_conduction_band_eV": 1.26}, {"charges": "0/-1", "above_valence_band_eV": 3.27, "below_conduction_band_eV": 0.96}, {"charges": "-1/-2", "above_valence_band_eV": 3.56, "below_conduction_band_eV": 0.67}]}, "ground_state": {"method": "r²SCAN", "program": "our DFT code", "energy_above_hull_meV_per_atom": 197, "magnetic_order": "none"}, "notes_on_the_results": {"notes": ["Charges from +4 to −2 were calculated, in a supercell of 64 atoms whose images lie 9.9 Å apart. There, at one mean-value k-point, away from Γ, VASP relaxed 22 defect structures with PBEsol, and then, with r²SCAN, the best at each charge that the defect held. A relaxation stops, often at its first step in the second functional, once it is predicted to gain under 4 meV more in the first or 8 meV in the second, and that gain is counted. One that runs out of steps may have up to 50 meV left. The size correction (after Kumagai and Oba) uses a static permittivity of 9.8 to 15.4 by axis. Of two sites it is on the one that is lowest at a charge of −2, by 2.14 eV in PBEsol. Its other charges were started only there, and on another site its levels may differ.", "VASP then ran HSE06 on seven of the defect's structures and on the perfect cell, with the atoms held. Those are the states that were stable in r²SCAN or might become so, and the hybrid hasn't tested any other charge. The valence-band top is the perfect cell's highest level, moved by r²SCAN's step from its k-point to the true top, and the gap of 4.2 eV is HSE06's by our DFT code.", "As the Fermi level rises through the gap, the defect's charge seems to go from +4 to +3, then +2, then 0, then −1, then −2. (+4/+3) lies 1.68 eV above the valence-band top and 2.54 eV below the conduction-band bottom. (+3/+2) lies 2.36 eV above the valence-band top and 1.87 eV below the conduction-band bottom. (+2/0) lies 2.96 eV above the valence-band top and 1.26 eV below the conduction-band bottom. It takes more than one electron at once (negative U), and there the charge +1 lies 0.24 eV higher. (0/−1) lies 3.27 eV above the valence-band top and 0.96 eV below the conduction-band bottom. (−1/−2) lies 3.56 eV above the valence-band top and 0.67 eV below the conduction-band bottom.", "Counting from the valence-band top, the study from r²SCAN's energies, in the same gap, has (+4/+3) at 1.69 eV; (+3/+2) at 2.37 eV; (+2/0) at 2.95 eV; (0/−1) at 3.18 eV; (−1/−2) at 3.59 eV.", "At a charge of −2, it has 2 Al at 2.44 Å and 3 Sc at 2.53 to 2.74 Å, where N had 2 Al at 1.95 Å and 3 Sc at 2.14 to 2.79 Å, and lies 0.6 Å off the site, and one Sc atom has moved 0.9 Å away from the defect's site. At a charge of −1, with one unpaired electron and 74% of the atoms' spin on two Sc, one Al and one N, it has 2 Al at 2.48 Å, 5 Sc at 2.58 to 3.50 Å and 1 N at 2.99 Å, where N had 2 Al at 1.95 Å and 3 Sc at 2.14 to 2.79 Å, and lies 0.7 Å off the site, and one Sc atom has moved 1.1 Å away from the defect's site. At a charge of 0, it has 1 N at 2.32 Å, 2 Sc at 2.54 to 2.61 Å and 2 Al at 2.63 Å, where N had 2 Al at 1.95 Å and 3 Sc at 2.14 to 2.79 Å, and lies 1.0 Å off the site, and one Sc atom has moved 1.3 Å away from the defect's site. At a charge of +2, it has 3 N at 1.97 to 2.05 Å and 1 Al at 2.39 Å, where N had 2 Al at 1.95 Å and 3 Sc at 2.14 to 2.79 Å, and lies 1.7 Å off the site, and one Al atom has moved 2.0 Å away from the defect's site. At a charge of +3, with one unpaired electron and 39% of the atoms' spin on two Sc, it has 3 N at 1.97 to 2.03 Å and 1 Al at 2.39 Å, where N had 2 Al at 1.95 Å and 3 Sc at 2.14 to 2.79 Å, and lies 1.6 Å off the site, and one Al atom has moved 2.0 Å away from the defect's site.", "No charge more positive than +4 was calculated, though it may reach one, so a level may be missing. Only the nearest neighbours are listed, so longer bonds may be left out.", "The study in r²SCAN has these doubts, which the hybrid hasn't tested. A separate search, for the crystal's doping limits, found this defect lower, with a formation energy at the valence-band top of −5.47 eV at a charge of +6 and −5.45 eV at +5, though perhaps on another site. So a stable charge or a level may be missing or wrong here.", "HSE06 often makes so wide a gap too narrow, by a few tenths of an eV or, in the widest, by over 2 eV, so levels may lie further from one edge or both than is given, and one just inside the true gap may be missed.", "The remaining notes are on the crystal's structure and ground state.", "Another structure of this formula, one from the Materials Project in space group Pna2_1, lies 20 meV per atom below the crystal."]}, "run_times": {"this_property": ["Our DFT code, r²SCAN single point (8 atoms, 90 k-points): 6 s on 4 vCPUs (Intel Xeon).", "Our DFT code, HSE06 single point with band energies (8 atoms, 64 k-points, bands at 2 k-points): 16 s on 16 vCPUs (AMD EPYC).", "Our DFT code, r²SCAN single point with band energies (8 atoms, 250 k-points, bands at 4 k-points): 10 s on 4 vCPUs (Intel Xeon).", "Our DFT code, r²SCAN DFPT Γ-point phonons, permittivity and Born charges with their ground state (8 atoms, 90 k-points, further k-points of its own for the field's response): 10 s on 16 vCPUs (AMD EPYC).", "pydefect, finite-size charge corrections, 30 runs: 2 to 3 s each on 4 vCPUs, summing to 66 s.", "Its runs, timed or not, include those on the perfect crystal, and the semilocal search for the defect's structures."]}}